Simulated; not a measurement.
{"formula": "CaSiO3", "space_group": "Imma", "property": "effective masses", "method": {"name": "r²SCAN without spin–orbit coupling or phonons, as the bare bands' conductivity masses, averaged over each edge's carriers at 300 K", "program": "The DFT code and BoltzTraP2 26.3.1", "known_error": "In our tests against HSE06 with spin–orbit coupling, r²SCAN's mean masses were 8% off for the electrons of 12 semiconductors and 13% off for the holes of nine, which were mostly too light."}, "notes": ["A carrier's mass is the harmonic mean over directions.", "The distance to the next band is the least at one k-point, among the states within 0.1 eV of the edge.", "The remaining notes are on the crystal's structure and ground state.", "The gap in r²SCAN is typically 20 to 30% too narrow, by our tests."], "caution": "The crystal's structure or ground state is in some doubt; see the notes after the results.", "structure": {"cell": {"a": 5.051, "b": 7.124, "c": 5.062}, "sites": [["Ca", "4e", 0, 0.25, 0.5005], ["Si", "4a", 0, 0, 0], ["O", "4e", 0, 0.25, 0.0295], ["O", "8g", 0.25, 0.515, 0.25]], "relaxed_in": "r²SCAN", "starting_structure": "a guess, made by putting other elements into a known structure and scaling its cell"}, "values": {"electron_mass_mₑ": 0.43, "electron_masses_by_direction_mₑ": {"along a": 0.41, "along b": 0.44, "along c": 0.45}, "electron_density_of_states_mass_mₑ": 0.43, "effective_density_of_conduction_states_at_300_K_per_cm3": 7.1e+18, "conduction_bottom_at": "Γ", "distance_to_the_next_conduction_band_eV": 0.82, "hole_mass_mₑ": 1.3, "hole_masses_by_direction_mₑ": {"along a": 0.83, "along c": 0.98, "along b": 7.4}, "hole_density_of_states_mass_mₑ": 2.3, "effective_density_of_valence_states_at_300_K_per_cm3": 8.9e+19, "valence_top_at": "Γ", "distance_to_the_next_valence_band_eV": 0.01}, "ground_state": {"method": "r²SCAN", "program": "dft", "energy_above_hull_meV_per_atom": 194, "magnetic_order": "none"}, "notes_on_the_results": {"notes": ["The remaining notes are on the crystal's structure and ground state.", "The crystal's relaxation began in space group Pnma with 20 atoms in the primitive cell, and ended within 0.03 Å of the higher symmetry of space group Imma.", "The crystal lies 194 meV per atom above another structure of this formula, a measured one (COD 9005777) in space group P-1."]}, "run_times": {"this_property": ["r²SCAN single point with band energies (10 atoms, 5×5×5 k-mesh, bands at 95 k-points): 8 s on 4 vCPUs (Intel Xeon).", "r²SCAN single point with band energies, 4 runs (10 atoms, 5×5×5 k-mesh): from 4 s (bands at 278 k-points) to 4 s (bands at 320 k-points) on 16 vCPUs (Intel Xeon), summing to 16 s.", "BoltzTraP2, band interpolation and Boltzmann transport (10 atoms, 4 bands, 600 irreducible k-points): 8 s on 4 vCPUs (Intel Xeon).", "Together these used 5.3 vCPU-minutes."]}}